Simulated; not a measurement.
{"formula": "BaHf(BO3)2", "space_group": "R-3c", "property": "Raman spectrum", "method": {"name": "harmonic modes at Γ, from force constants, Born charges and Raman tensors by perturbation theory in r²SCAN, with Placzek's formula for a powder's areas at 532 nm and 300 K, off resonance", "program": "The DFT code, with our own scripts for the modes, their symmetries and their areas", "known_error": "In our tests on 40 insulators, half of 110 measured Raman lines were met within 1.4%, and nine in ten within 7%; the line of largest area was the one that is measured strongest in 8 of 10 crystals (whose spectra we took from memory), and no efficiency was set against a measured one."}, "notes": ["Strongest means of largest area. Widths aren't calculated, and a narrow line may stand taller.", "Only a few kinds of bond are examined in naming a mode's motion, so it may also stretch others.", "The values leave out spin–orbit coupling.", "The remaining notes are on the crystal's structure and ground state.", "The gap in r²SCAN is typically 20 to 30% too narrow, by our tests."], "caution": "Some of these results are doubtful; see the notes after them.", "structure": {"cell": {"a": 5.155, "c": 33.952}, "sites": [["Ba", "6a", 0, 0, 0.25], ["Hf", "6b", 0, 0, 0], ["B", "12c", 0, 0, 0.1312], ["O", "36f", 0.0334, 0.4593, 0.2971]], "relaxed_in": "r²SCAN", "starting_structure": "a measured one from the Crystallography Open Database"}, "values": {"lines_allowed_by_symmetry": 13, "strongest_line_cm-1": 383, "strongest_line_percent_of_area": 21, "strongest_line_efficiency_1e-9_per_cm_per_sr": 39, "total_efficiency_1e-9_per_cm_per_sr": 180, "lines": [{"frequency_cm-1": 61, "symmetry": "Eg", "area_percent_of_strongest": 9, "kinetic_energy_and_motion": "Ba 70%, O 27%"}, {"frequency_cm-1": 116, "symmetry": "Eg", "area_percent_of_strongest": 25, "kinetic_energy_and_motion": "O 68%, Ba 27%"}, {"frequency_cm-1": 141, "symmetry": "Eg", "area_percent_of_strongest": 96, "kinetic_energy_and_motion": "O 87%; shifts BO₃ groups"}, {"frequency_cm-1": 155, "symmetry": "A1g", "area_percent_of_strongest": 4, "kinetic_energy_and_motion": "O 97%; turns BO₃ groups"}, {"frequency_cm-1": 364, "symmetry": "Eg", "area_percent_of_strongest": 34, "kinetic_energy_and_motion": "O 94%"}, {"frequency_cm-1": 383, "symmetry": "Eg", "area_percent_of_strongest": 100, "kinetic_energy_and_motion": "O 96%; turns BO₃ groups"}, {"frequency_cm-1": 388, "symmetry": "A1g", "area_percent_of_strongest": 77, "kinetic_energy_and_motion": "O 74%, B 26%; shifts BO₃ groups"}, {"frequency_cm-1": 629, "symmetry": "Eg", "area_percent_of_strongest": 7, "kinetic_energy_and_motion": "O 87%; bends BO₃ groups"}, {"frequency_cm-1": 633, "symmetry": "Eg", "area_percent_of_strongest": 15, "kinetic_energy_and_motion": "O 88%; bends BO₃ groups"}, {"frequency_cm-1": 745, "symmetry": "A1g", "area_percent_of_strongest": "<1", "kinetic_energy_and_motion": "B 71%, O 29%; bends BO₃ groups"}, {"frequency_cm-1": 1029, "symmetry": "A1g", "area_percent_of_strongest": 4, "kinetic_energy_and_motion": "O 100%; stretches B–O symmetrically"}, {"frequency_cm-1": 1254, "symmetry": "Eg", "area_percent_of_strongest": 12, "kinetic_energy_and_motion": "B 73%, O 27%; stretches B–O antisymmetrically"}, {"frequency_cm-1": 1263, "symmetry": "Eg", "area_percent_of_strongest": 82, "kinetic_energy_and_motion": "B 74%, O 26%; stretches B–O antisymmetrically"}], "optical_modes_by_where_symmetry_allows_them": {"Raman": "4A1g + 9Eg", "infrared": "5A2u + 10Eu", "neither Raman nor infrared": "5A1u + 5A2g"}, "mean_electronic_permittivity": 3.2}, "ground_state": {"method": "r²SCAN", "program": "dft", "energy_above_hull_meV_per_atom": 0, "magnetic_order": "none"}, "notes_on_the_results": {"notes": ["The line at 141 cm⁻¹ is 96% as strong as the strongest, so a small error could make them change places.", "A separate calculation of its harmonic spectrum, by frozen waves, found no imaginary mode at its own wavevectors.", "The remaining notes are on the crystal's structure and ground state.", "The crystal's relaxation began in space group R3c with 20 atoms in the primitive cell, and ended within 0.03 Å of the higher symmetry of space group R-3c."]}, "run_times": {"this_property": ["r²SCAN DFPT Γ-point phonons, permittivity and Born charges with their ground state (20 atoms, 49 k-points, further k-points of its own for the field's response): 3.3 min on 4 vCPUs (Intel Xeon 6975P-C).", "r²SCAN DFPT Raman tensors and χ⁽²⁾ with their ground state (20 atoms, 3×3×3 k-mesh, 4×4×4 k-mesh for the density and further k-points of its own for the field's response): 38 s on 16 vCPUs (AMD EPYC).", "Together these used 23 vCPU-minutes."]}}